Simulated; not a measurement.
{"formula": "Co7Ge3", "space_group": "C2/m", "property": "orbital make-up of the electronic states", "method": {"name": "r²SCAN, with Löwdin's projections of the states", "program": "our DFT code", "known_error": "In our tests on 61 crystals, our DFT code and VASP agreed within 0.05 eV on a centre and 1 point on a share nine times in ten, but another choice of orbitals often changes a share by 10 to 60% of itself, and typically moves a centre by 0.1 eV, or by 0.3 for an early metal's d and 0.7 for a metal's p."}, "notes": ["Our DFT code projects the states on free atoms' orbitals, made orthogonal by Löwdin's method, and our own script averages over energy, so counts and shares are approximate.", "A shell's centre is the mean energy of the middle 80% of its filled states, over all its element's atoms, and its marks are the means around their 10% and 90% points. Its count includes its share of the bonds, so a formally empty shell has one too.", "Energies are from the Fermi level, and states are counted down to −12 eV, or −17 for Ge 4s and Ge 4p. A shell may have gaps between its marks, so its centre is a mean and needn't be a level. Weight in a distant band can pull a mark far out, and the centre too.", "Densities of states are of both spins, and are converged to about 5%, except beside narrow peaks and in dips. Those at the Fermi level are averaged over about 0.1 eV, so beside a steep edge they take in its tail.", "The rest of the states lies in shells that aren't named, such as most elements' outer s, or in no orbital, as between the atoms. Most metals' empty p shells aren't projected on, so their neighbours' counts and shares take in part of that weight.", "The remaining notes are on the crystal's structure and ground state.", "r²SCAN puts the magnetic metals Cr, Fe and Co too low in energy beside many of their compounds, so one that has been made can seem unstable, most of all where that element is among its competing phases.", "r²SCAN can give a metal moments that are too large, or that the real one lacks, and can choose the wrong order."], "caution": "The crystal's structure or ground state is in some doubt; see the notes after the results.", "values": {"filled_shells": {"Co 3d": {"electrons_per_atom": 7.9, "centre_eV": -2.61, "lower_mark_eV": -4.8, "upper_mark_eV": -0.9}, "Ge 4s": {"electrons_per_atom": 1.4, "centre_eV": -10.15, "lower_mark_eV": -12.4, "upper_mark_eV": -4.7}, "Ge 4p": {"electrons_per_atom": 3.1, "centre_eV": -5.01, "lower_mark_eV": -8.1, "upper_mark_eV": -1.8}}, "states_at_the_fermi_level_per_eV_per_atom": 0.51, "mean_states_per_eV_per_atom_in_ranges_from_the_fermi_level": {"−1.5 to 0 eV": 0.97, "−0.3 to 0 eV": 0.54, "0 to 0.3 eV": 0.5, "0 to 1.5 eV": 0.76}, "shares_at_the_fermi_level_percent": {"Co 3d": 81, "Ge 4p": 11, "Ge 4s": 2, "the rest": 6}, "states_at_the_fermi_level_per_eV_per_atom_of_its_element": {"Co 3d": 0.59, "Ge 4s": 0.042, "Ge 4p": 0.18}}, "structure": {"cell": {"a": 12.252, "b": 3.97, "c": 4.954, "beta": 107.05}, "sites": [["Co", "2a", 0, 0, 0], ["Co", "4i", 0.1991, 0, 0.7832], ["Co", "4i", 0.4014, 0, 0.1047], ["Co", "4i", 0.3972, 0, 0.6022], ["Ge", "2c", 0, 0, 0.5], ["Ge", "4i", 0.1994, 0, 0.268]], "relaxed_in": "r²SCAN", "starting_structure": "a calculated one from the Alexandria database"}, "ground_state": {"method": "r²SCAN", "program": "our DFT code", "energy_above_hull_meV_per_atom": 75, "magnetic_order": "ferromagnetic"}, "notes_on_the_results": {"notes": ["Within 1.5 eV of the Fermi level the density of states, per eV and atom and averaged over about 0.1 eV, is highest (1.51) at −1.35 eV. Within 1.5 eV of the Fermi level it is lowest (0.47) at +0.10 eV.", "The remaining notes are on the crystal's structure and ground state.", "The crystal's relaxation moved far from the starting structure."]}, "run_times": {"this_property": ["Our DFT code, r²SCAN single point with density of states (10 atoms, 800 k-points, 4,536-point k-mesh for the density of states, spin-polarised): 2.8 min on 16 vCPUs (AMD EPYC)."]}}